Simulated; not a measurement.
{"series": "Core levels after adsorption of compounds of Ga on bare C54-TiSi₂(001)", "what_changes": "the ligands", "about": "These values are gathered from the members' own records, and the series may have further members that aren't given here. A pair of members is compared in the methods that have both. The methods disagree on it if two put it in opposite orders, each by more than any stated margin, and it's otherwise too close to tell if one is within that margin. Signs are counted likewise. A percentage is null where the mean size is within the margin. Agreement between methods doesn't show that they're right.", "quantities": [{"quantity": "Ga 2p3/2 binding energy from the Fermi level, in eV", "methods_and_checks": ["Plane-wave PAW DFT in VASP 6.6.1, as the difference of total energies with and without a core hole, corrected on a surface for the hole's periodic images. Each functional takes the same structure, which r²SCAN+rVV10 in our DFT code relaxed, mostly from a learned potential's proposal. Each element's binding energies are tied to one measured line, so the functionals' agreement on their size shows little, and it's their changes between members that test them. The runs have a frozen core, and on our test molecules r²SCAN's 2p shifts of Al, Si, P and S were on average 6 to 7% larger than all-electron PySCF's, by up to 0.6 eV, and some metals' were off by as large a share or more. A small shift whose initial- and final-state parts nearly cancel can be off by a larger one. A member with unlike atoms of an element gives the sort that its note names. Unless the quantity names an element, that atom can be of another element from one member to the next, as the one that binds comes first. Outside metals each face has its own zero, its vacuum level, so a change of binding energy between faces includes that of their potentials, and spectra wouldn't show it as it stands. Members can differ in their site and coverage, and their own records have the known errors."], "members": [{"member": "GaMe3", "note": "2p3/2 of Ga in GaMe3, bonded to 3 C, and to Si and Ti of the surface; its sort is unchecked against measurements", "r²SCAN": 1116.3, "RPBE": 1116.25, "PBEsol": 1116.23}, {"member": "GaEt3", "note": "2p3/2 of Ga in GaEt3, bonded to 3 C, and to Si and Ti of the surface; its sort is unchecked against measurements", "r²SCAN": 1116.15, "RPBE": 1116.1, "PBEsol": 1116.07}], "agreement": {"margin": 0.1, "all methods": {"on_each_member's_sign": {"agree": 2, "disagree": 0}, "on_each_pair's_order": {"agree": 1, "disagree": 0}}, "RPBE against r²SCAN": {"on_each_member's_sign": {"agree": 2, "disagree": 0}, "on_each_pair's_order": {"agree": 1, "disagree": 0}, "mean_difference": -0.05, "mean_absolute_difference_as_percent_of_the_mean_size": 0.0, "mean_absolute_difference_in_changes_between_members_as_percent_of_their_mean_size": 0.0}, "PBEsol against r²SCAN": {"on_each_member's_sign": {"agree": 2, "disagree": 0}, "on_each_pair's_order": {"agree": 1, "disagree": 0}, "mean_difference": -0.075, "mean_absolute_difference_as_percent_of_the_mean_size": 0.0, "mean_absolute_difference_in_changes_between_members_as_percent_of_their_mean_size": 6.7}}}, {"quantity": "shift of the named atom's line from the free molecule's, in eV", "methods_and_checks": ["Plane-wave PAW DFT in VASP 6.6.1, as the difference of total energies with and without a core hole, corrected on a surface for the hole's periodic images. Each functional takes the same structure, which r²SCAN+rVV10 in our DFT code relaxed, mostly from a learned potential's proposal. Each element's binding energies are tied to one measured line, so the functionals' agreement on their size shows little, and it's their changes between members that test them. The runs have a frozen core, and on our test molecules r²SCAN's 2p shifts of Al, Si, P and S were on average 6 to 7% larger than all-electron PySCF's, by up to 0.6 eV, and some metals' were off by as large a share or more. A small shift whose initial- and final-state parts nearly cancel can be off by a larger one. A member with unlike atoms of an element gives the sort that its note names. Unless the quantity names an element, that atom can be of another element from one member to the next, as the one that binds comes first. Outside metals each face has its own zero, its vacuum level, so a change of binding energy between faces includes that of their potentials, and spectra wouldn't show it as it stands. Members can differ in their site and coverage, and their own records have the known errors."], "members": [{"member": "GaMe3", "note": "2p3/2 of Ga in GaMe3, bonded to 3 C, and to Si and Ti of the surface; counted from free GaMe3's Ga bonded to 3 C; its sort is unchecked against measurements", "r²SCAN": -3.1, "RPBE": -3.1, "PBEsol": -3.0}, {"member": "GaEt3", "note": "2p3/2 of Ga in GaEt3, bonded to 3 C, and to Si and Ti of the surface; counted from free GaEt3's Ga bonded to 3 C; its sort is unchecked against measurements", "r²SCAN": -2.85, "RPBE": -2.85, "PBEsol": -2.75}], "agreement": {"margin": 0.1, "all methods": {"on_each_member's_sign": {"agree": 2, "disagree": 0}, "on_each_pair's_order": {"agree": 1, "disagree": 0}}, "RPBE against r²SCAN": {"on_each_member's_sign": {"agree": 2, "disagree": 0}, "on_each_pair's_order": {"agree": 1, "disagree": 0}, "mean_difference": 0.0, "mean_absolute_difference_as_percent_of_the_mean_size": 0.0, "mean_absolute_difference_in_changes_between_members_as_percent_of_their_mean_size": 0.0}, "PBEsol against r²SCAN": {"on_each_member's_sign": {"agree": 2, "disagree": 0}, "on_each_pair's_order": {"agree": 1, "disagree": 0}, "mean_difference": 0.1, "mean_absolute_difference_as_percent_of_the_mean_size": 3.4, "mean_absolute_difference_in_changes_between_members_as_percent_of_their_mean_size": 0.0}}}, {"quantity": "C 1s binding energy from the Fermi level, in eV", "methods_and_checks": ["Plane-wave PAW DFT in VASP 6.6.1, as the difference of total energies with and without a core hole, corrected on a surface for the hole's periodic images. Each functional takes the same structure, which r²SCAN+rVV10 in our DFT code relaxed, mostly from a learned potential's proposal. Each element's binding energies are tied to one measured line, so the functionals' agreement on their size shows little, and it's their changes between members that test them. The runs have a frozen core, and on our test molecules r²SCAN's 2p shifts of Al, Si, P and S were on average 6 to 7% larger than all-electron PySCF's, by up to 0.6 eV, and some metals' were off by as large a share or more. A small shift whose initial- and final-state parts nearly cancel can be off by a larger one. A member with unlike atoms of an element gives the sort that its note names. Unless the quantity names an element, that atom can be of another element from one member to the next, as the one that binds comes first. Outside metals each face has its own zero, its vacuum level, so a change of binding energy between faces includes that of their potentials, and spectra wouldn't show it as it stands. Members can differ in their site and coverage, and their own records have the known errors."], "members": [{"member": "GaMe3", "note": "1s of C in GaMe3, bonded to 3 H and Ga, and to Ti of the surface; its sort is unchecked against measurements", "r²SCAN": 284.0, "RPBE": 284.01, "PBEsol": 284.06}, {"member": "GaEt3", "note": "1s of C in GaEt3, bonded to 2 H, C and Ga, and to Ti of the surface; its sort is unchecked against measurements", "r²SCAN": 284.11, "RPBE": 284.11, "PBEsol": 284.2}], "agreement": {"margin": 0.1, "all methods": {"on_each_member's_sign": {"agree": 2, "disagree": 0}, "on_each_pair's_order": {"agree": 0, "disagree": 0, "too_close_to_tell": 1}}, "RPBE against r²SCAN": {"on_each_member's_sign": {"agree": 2, "disagree": 0}, "on_each_pair's_order": {"agree": 0, "disagree": 0, "too_close_to_tell": 1}, "mean_difference": 0.005, "mean_absolute_difference_as_percent_of_the_mean_size": 0.0, "mean_absolute_difference_in_changes_between_members_as_percent_of_their_mean_size": 9.1}, "PBEsol against r²SCAN": {"on_each_member's_sign": {"agree": 2, "disagree": 0}, "on_each_pair's_order": {"agree": 1, "disagree": 0}, "mean_difference": 0.075, "mean_absolute_difference_as_percent_of_the_mean_size": 0.0, "mean_absolute_difference_in_changes_between_members_as_percent_of_their_mean_size": 27.3}}}, {"quantity": "shift from the substrate's own line, of a surface atom that the species has changed, in eV", "methods_and_checks": ["Plane-wave PAW DFT in VASP 6.6.1, as the difference of total energies with and without a core hole, corrected on a surface for the hole's periodic images. Each functional takes the same structure, which r²SCAN+rVV10 in our DFT code relaxed, mostly from a learned potential's proposal. Each element's binding energies are tied to one measured line, so the functionals' agreement on their size shows little, and it's their changes between members that test them. The runs have a frozen core, and on our test molecules r²SCAN's 2p shifts of Al, Si, P and S were on average 6 to 7% larger than all-electron PySCF's, by up to 0.6 eV, and some metals' were off by as large a share or more. A small shift whose initial- and final-state parts nearly cancel can be off by a larger one. A member with unlike atoms of an element gives the sort that its note names. Unless the quantity names an element, that atom can be of another element from one member to the next, as the one that binds comes first. Outside metals each face has its own zero, its vacuum level, so a change of binding energy between faces includes that of their potentials, and spectra wouldn't show it as it stands. Members can differ in their site and coverage, and their own records have the known errors."], "members": [{"member": "GaMe3", "note": "2p3/2 of surface Ti bonded to H and 8 Si, and to C of the species; its sort is unchecked against measurements", "r²SCAN": 0.67, "RPBE": 0.61, "PBEsol": 0.62}, {"member": "GaEt3", "note": "2p3/2 of surface Ti bonded to H and 8 Si, and to C and Ga of the species; its sort is unchecked against measurements", "r²SCAN": 0.73, "RPBE": 0.66, "PBEsol": 0.67}], "agreement": {"margin": 0.1, "all methods": {"on_each_member's_sign": {"agree": 2, "disagree": 0}, "on_each_pair's_order": {"agree": 0, "disagree": 0, "too_close_to_tell": 1}}, "RPBE against r²SCAN": {"on_each_member's_sign": {"agree": 2, "disagree": 0}, "on_each_pair's_order": {"agree": 0, "disagree": 0, "too_close_to_tell": 1}, "mean_difference": -0.065, "mean_absolute_difference_as_percent_of_the_mean_size": 9.3, "mean_absolute_difference_in_changes_between_members_as_percent_of_their_mean_size": null}, "PBEsol against r²SCAN": {"on_each_member's_sign": {"agree": 2, "disagree": 0}, "on_each_pair's_order": {"agree": 0, "disagree": 0, "too_close_to_tell": 1}, "mean_difference": -0.055, "mean_absolute_difference_as_percent_of_the_mean_size": 7.9, "mean_absolute_difference_in_changes_between_members_as_percent_of_their_mean_size": null}}}]}